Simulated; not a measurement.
{"formula": "BaGdB12", "space_group": "P4/mmm", "property": "magnetic ground state among collinear orders", "method": {"name": "r²SCAN", "program": "dft", "known_error": "On compounds whose moments are Gd's in our tests, it told rightly whether a magnet has a net moment or is an antiferromagnet in 74 of 88, and gave a net moment to 14 of the 68 antiferromagnets. Its competing phases and elements may have used any of our builds. Put on one zero, their energies agreed within 0.13 meV per atom in nine of ten, but about one magnetic run in fifty ended in another state."}, "notes": ["The moments are spins alone, and a site's is that within a sphere whose radius is about 0.4 of its atom's shortest bond.", "r²SCAN can choose the wrong magnetic order in a metal."], "caution": "Some of these results are doubtful; see the notes after them.", "structure": {"cell": {"a": 4.176, "c": 8.364}, "sites": [["Ba", "1a", 0, 0, 0], ["Gd", "1b", 0, 0, 0.5], ["B", "2h", 0.5, 0.5, 0.1045], ["B", "2h", 0.5, 0.5, 0.4021], ["B", "8t", 0.2016, 0.5, 0.2559]], "relaxed_in": "r²SCAN", "starting_structure": "a calculated one, made by putting other elements into a structure from the Materials Project or the Crystallography Open Database and relaxing it with the learned potential PET-OMat"}, "values": {"magnetic_order": "antiferromagnetic", "kind_of_order_is_decided_in_this_method": true, "net_moment_μB_per_formula_unit": 0.0, "site_moments_μB": {"Gd": [7.01, -7.01]}, "list_of_orders": [{"order": "the ground state's order (spins opposed in half of the Gd–Gd pairs at 4.18 Å and all at 8.36 Å)", "energy_meV_per_magnetic_atom": -10.8}, {"order": "spins opposed in all of the Gd–Gd pairs at 4.18 Å and all at 8.36 Å", "energy_meV_per_magnetic_atom": -2.4}, {"order": "spins opposed in all of the Gd–Gd pairs at 4.18 Å and none at 8.36 Å", "energy_meV_per_magnetic_atom": -1.0}, {"order": "spins opposed in half of the Gd–Gd pairs at 4.18 Å and none at 8.36 Å", "energy_meV_per_magnetic_atom": -0.8}, {"order": "parallel spins", "energy_meV_per_magnetic_atom": 0}]}, "ground_state": {"method": "r²SCAN", "program": "dft", "energy_above_hull_meV_per_atom": 0}, "notes_on_the_results": {"notes": ["By their coarse meshes of k-points, the list's energies can be several meV off.", "Spins are opposed in half of the Gd–Gd pairs at 4.18 Å and in all at 5.91 Å. The spins form alternating (101) layers, 3.7 Å apart.", "This is the lowest state found from six collinear starts. The list's distances and energies, per Gd, are from rougher runs with fewer k-points, on the structure relaxed from parallel spins. With the full k-points, and relaxed only where that promised a gain, this state lies 11.6 meV per Gd below parallel spins. Relaxing this order promised next to no gain, so its structure is the one to which the parallel start relaxed. The list leaves out further states, from +2.6 up."]}}